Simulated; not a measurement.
{"formula": "CsRbEu2Bi2", "space_group": "P4mm", "property": "band gap", "method": {"name": "HSE06, without phonons or spin–orbit coupling", "program": "our DFT code", "known_error": "In our tests on three rock-salt chalcogenides of divalent europium, HSE06's gap was 1 to 1.5 eV narrower than the measured one, and we have no test on its other compounds."}, "notes": ["The least direct gap is taken within one spin.", "With divalent europium this gap depends on the code: VASP's is usually about 0.3 eV narrower than our DFT code's.", "Spin–orbit coupling, which is left out, may narrow or close this gap.", "In our tests on 266 insulators with bismuth, it took 0.45 eV off the gap in the median, and up to 1.7.", "HSE06 with spin–orbit coupling isn't set up here for magnets.", "The remaining notes are on the crystal's structure and ground state.", "r²SCAN can make the volume of a compound of divalent Eu 5% too small.", "r²SCAN puts europium's filled 4f states too high, so the real gap may be much wider than r²SCAN's.", "The ground state's two gaps alone don't show whether spin–orbit coupling has inverted the bands.", "r²SCAN+rVV10 can choose the wrong magnetic order, or give one to a crystal that really has none."], "caution": "The crystal's structure or ground state is in some doubt; see the notes after the results.", "values": {"band_gap_eV": 1.18, "gap_type": "indirect", "valence_top_at": "M", "conduction_bottom_at": "Γ", "least_direct_gap_eV": 1.33, "least_direct_gap_at": "Γ", "band_gap_with_spin_orbit_eV": null}, "structure": {"cell": {"a": 5.589, "c": 8.842}, "sites": [["Cs", "1a", 0, 0, 0], ["Rb", "1b", 0.5, 0.5, 0.2666], ["Eu", "2c", 0.5, 0, 0.6336], ["Bi", "1a", 0, 0, 0.4316], ["Bi", "1b", 0.5, 0.5, 0.8374]], "relaxed_in": "r²SCAN+rVV10", "starting_structure": "a calculated one from the Open Quantum Materials Database"}, "ground_state": {"method": "r²SCAN+rVV10", "program": "our DFT code", "energy_above_hull_meV_per_atom": 17, "band_gap_eV": 0.29, "band_gap_with_spin_orbit_eV": 0.08, "magnetic_order": "ferromagnetic", "kind_of_order_is_decided_in_this_method": false}, "notes_on_the_results": {"notes": ["Both edges belong to the majority spin.", "The remaining notes are on the crystal's structure and ground state.", "The magnetic order is undecided, since the lowest states are too close to rank with confidence."]}, "run_times": {"this_property": ["Our DFT code, HSE06 single point with band energies (6 atoms, 32 k-points, bands at 2 k-points, spin-polarised): 54 s on 16 vCPUs (Intel Xeon)."]}}